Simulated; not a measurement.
{"formula": "Ca2Cu4AuGe3", "space_group": "P-4m2", "property": "electric field gradients and quadrupole couplings", "method": {"name": "r²SCAN", "program": "dft", "known_error": "These runs use's own PAW data, which differ from the ground state's."}, "notes": ["The gradients are for atoms at rest. Vzz is the tensor's principal value of largest size. A coupling is the size of eQVzz/h, for the isotope's tabulated quadrupole moment Q (Stone, IAEA, INDC(NDS)-0833, 2021). A site's number counts its element's sites in the structure's order.", "Spin–orbit coupling is left out, which can move the gradients at and beside Au. In our tests it moved some heavy elements' by next to nothing, and Bi's in Bi₂Se₃ by over half."], "values": {"sites": {"Ca": {"Vzz_1e21_V_per_m2": 0.69, "asymmetry": 0.08, "isotope": "43Ca", "quadrupole_coupling_size_MHz": 0.677, "highest_NQR_line_MHz": 0.145}, "Cu1": {"Vzz_1e21_V_per_m2": 0.08, "asymmetry": 0.0, "isotope": "63Cu", "quadrupole_coupling_size_MHz": 0.422, "highest_NQR_line_MHz": 0.211}, "Cu2": {"Vzz_1e21_V_per_m2": 0.7, "asymmetry": 0.0, "isotope": "63Cu", "quadrupole_coupling_size_MHz": 3.74, "highest_NQR_line_MHz": 1.87}, "Cu3": {"Vzz_1e21_V_per_m2": -1.83, "asymmetry": 0.05, "isotope": "63Cu", "quadrupole_coupling_size_MHz": 9.75, "highest_NQR_line_MHz": 4.88}, "Au": {"Vzz_1e21_V_per_m2": 15.2, "asymmetry": 0.0, "Vzz_axis": "along c", "isotope": "197Au", "quadrupole_coupling_size_MHz": 201, "highest_NQR_line_MHz": 101}, "Ge1": {"Vzz_1e21_V_per_m2": -6.47, "asymmetry": 0.0, "isotope": "73Ge", "quadrupole_coupling_size_MHz": 30.7, "highest_NQR_line_MHz": 5.11}, "Ge2": {"Vzz_1e21_V_per_m2": -0.61, "asymmetry": 0.48, "isotope": "73Ge", "quadrupole_coupling_size_MHz": 2.91, "highest_NQR_line_MHz": 0.476}}}, "structure": {"cell": {"a": 4.159, "c": 10.167}, "sites": [["Ca", "2g", 0, 0.5, 0.2432], ["Cu", "1a", 0, 0, 0], ["Cu", "1b", 0.5, 0.5, 0], ["Cu", "2g", 0, 0.5, 0.6411], ["Au", "1c", 0.5, 0.5, 0.5], ["Ge", "1d", 0, 0, 0.5], ["Ge", "2g", 0, 0.5, 0.8726]], "relaxed_in": "r²SCAN", "starting_structure": "a calculated one from the Alexandria database"}, "ground_state": {"method": "r²SCAN", "program": "dft", "energy_above_hull_meV_per_atom": 78, "magnetic_order": "none"}, "notes_on_the_results": {"notes": ["By Löwdin's projections in the DFT code, Au's d orbitals hold 9.69 electrons, and dxy + dx²−y² − (dxz + dyz)/2 − dz² is −0.02, with z along the axis of Vzz. These counts move charge from anions to cations, so they compare only between sites with like neighbours, and to about 0.03 electron. A positive imbalance makes Vzz more positive, but uneven p orbitals, which aren't counted, often outweigh it.", "The gradient at Au is less sure than the known error says. Those of linear gold(I) were 11 to 38% too small, and those of square-planar gold(III) up to 1.9 mm/s off, most of all where the measured one is near zero.", "At Ca, Cu1, Cu2, Cu3, Ge1 and Ge2, a coarser mesh of k-points may change the gradient by up to a quarter, or by 0.04 × 10²¹ V/m² where it is small."]}, "run_times": {"this_property": ["r²SCAN single point with electric field gradients (10 atoms, 2,250 k-points): 96 s on 4 vCPUs (Intel Xeon).", "r²SCAN single point with electric field gradients on a coarser k-mesh as a check (10 atoms, 1,024 k-points): 91 s on 4 vCPUs (Intel Xeon).", "r²SCAN single point (10 atoms, 486 k-points): 92 s on 4 vCPUs (Intel Xeon).", "Together these used 19 vCPU-minutes."]}}